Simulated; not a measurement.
{"step": "MoI4* → MoI3* + I*", "covered_by": "Cl*, 10 in the cell, or 7.4 a nm²", "face": "Mo₃Si(110)", "about": "Part of a network of reactions for the thermal atomic layer deposition of Mo3Si on itself. The slab was cut from the crystal at rev-vdW-DF2's lattice (a = 4.891 Å), and is 6.7 Å thick, with its lowest 44% of atoms held and Si outermost. In rev-vdW-DF2 it had the lowest surface energy of 15 endings of 5 low-index faces that aren't polar, each in its smallest cell, at chemical potentials midway between those of the film's equilibria with its two neighbouring solids. In rev-vdW-DF2's tests of this slab with Cl, CO and an adatom, a finer k-mesh than the energies' moved an energy of adsorption by up to 0.008 eV (0.5%), a wider cell (where the site was the same) by 0.005 eV (0.3%), and more held layers by 0.05 eV (3.1%), where the percentages are of those energies' mean size.", "method": "Plane-wave PAW DFT in our DFT code. rev-vdW-DF2 made the structures and vibrations, from starts that learned potentials proposed, and r²SCAN+rVV10, optB88-vdW and RPBE are single points on those structures. optB88-vdW is close kin to rev-vdW-DF2, so their agreement shows little. RPBE has no dispersion, so it binds large fragments too weakly, to the slab and to each other. A star marks what is adsorbed. Energies are electronic, with no zero-point energy unless they say so. PET-MAD ran with D3 dispersion. The slab is Mo48Si24, with its lowest 32 atoms held, in a cell of 1.35 nm² by 25 Å, with a dipole correction. Its k-mesh is 2×2 shifted for structures and 3×3 shifted for energies, which are extrapolated from a Gaussian smearing of 0.2 eV. Each energy had a search for lower electronic states. rev-vdW-DF2's also tested for a magnet, and the other methods have spin only where it found one. In a bond or a structure the slab's atoms are marked (s) and the layer's (l), and z is from the slab's highest atom under the layer alone. Atoms count as bonded within 1.22 times the sum of their covalent radii plus 0.1 Å, and hollows of different stacking aren't told apart. Wavenumbers are with the slab held still, so by the reduced mass the stretch of a bond to one of its atoms is too low, by up to about half where that atom is much the lighter. The layer is held still too, so the stretch of a heavy atom's bond to one of its light atoms can be several times too low. The layer's copies are spectators, and whatever the equation names is added to them. Every structure has that same count, which stay whole on the slab but are arranged anew, and its energy is taken against the layer alone, as its own search arranged it, which needn't be the lowest way. What is added can squeeze the spectators into the rest of a small cell, which can cost more than on a wide face at this coverage. Only a metal atom that is added, bare or in a complex, may bond to spectators, and not if one of its ligands is their like. Any other bond to one counts as another species, and so as another step. Whether such a layer would form, or last at a process's temperature, isn't tested here. Each reactant and product is at its lowest found, in a cell of its own with the whole layer. But MoI4* was sought by landing the free molecule, so a lower form may lie behind a barrier. A path may pass through such a form, and the values still count from the given one.", "the_layer_alone_in_rev-vdW-DF2": {"copies_by_their_bonds": {"Cl to 1 Mo and 1 Si": 6, "Cl to 1 Mo": 2, "Cl to 1 Si": 2}}, "search": "The learned potential PET-MAD began 18 scans and 40 guesses with the bonds half made, tried tops in 80 further arrangements of the spectators, and refined the lowest. DFT tried 3 of its lowest paths, and a lower one may exist. Moves between sites, of the spectators too, are taken to be faster than the step.", "known_errors": ["Against 15 barriers of small molecules on Ru, Rh, Ir and NiAl, derived from measurements (three are those of functionals that match molecular beams, one of them RPBE), the mean absolute error was 0.41 eV (46% of the mean size) in rev-vdW-DF2, 0.50 (55%) in r²SCAN+rVV10, 0.35 (39%) in optB88-vdW and 0.16 (18%) in RPBE. On average rev-vdW-DF2 put the 7 from the gas 0.56 eV (77%) too low, the 5 splittings on the surface 0.29 eV (31%) too low and the 3 recombinations 0.28 eV (22%) too high. In rev-vdW-DF2, 29 differences between them of over 0.2 eV (0.87 on average) were 58% off, and 86% had the right sign. So rev-vdW-DF2 missed our pass mark (0.2 eV and 25%, with differences under 50% off and 85% right in sign). RPBE met it. Trends between faces are barely tested. No measured case had a halogen, a precursor or a large ligand, or was on Mo or a silicide.", "In all 26 whole reactions that were checked against tabulated enthalpies (of metal halides, carbonyls and RuO₄), all four methods put the way from the gaseous precursor to the film too far uphill, by a mean 1.6 to 1.9 eV a molecule (47% to 57% of the mean size). Their spread doesn't show this error, and how it's shared among the steps is unknown.", "That check is of clean faces. Among spectators only two values were checked, water's binding among O on Ru and CO's barrier to burning among O on Rh (with 0.44 of a layer, against the measured 0.5), and the mean absolute error was 0.18 eV (20% of the mean size) in rev-vdW-DF2, 0.33 (37%) in r²SCAN+rVV10, 0.18 (21%) in optB88-vdW and 0.27 (30%) in RPBE. These are too few for a pass.", "A lower arrangement may exist. A fragment that is no step's reactant has seldom had such a start.", "Of 161 random states and tops on covered faces, a search twice as long from another seed found one lower by over 0.1 eV for 29 (18%), by 1.12 eV at most, and only a higher one for 25. It found one for 1 of the 2 that had none.", "In 14 random cases with no spin in the narrower cells, VASP's r²SCAN+rVV10 gave the saddles' heights over their two ends within 0.008 eV of this program's on average (1.0% of their mean size), and 0.04 eV at worst."], "outcome": "The top is a saddle that was converged on DFT's forces, with a negative curvature along its mode. DFT relaxations from its two sides gave the structures before and after it. Those could stop at 0.05 eV/Å, so either may be a shelf and no true minimum.", "top_above_the_reactants_eV": {"covered": {"rev-vdW-DF2": 0.31, "r²SCAN+rVV10": 0.26, "optB88-vdW": 0.3, "RPBE": 0.29, "range": "0.05 eV, 17% of their mean size (0.05 eV without RPBE)"}, "clean": {"rev-vdW-DF2": 0.27, "r²SCAN+rVV10": 0.3, "optB88-vdW": 0.27, "RPBE": 0.33}}, "top_above_the_free_molecule_eV": {"covered": {"rev-vdW-DF2": -0.81, "r²SCAN+rVV10": -0.82, "optB88-vdW": -0.93, "RPBE": 0.9, "range": "1.83 eV, 212% of their mean size (0.12 eV without RPBE)", "signs": "differ, but only by RPBE's"}, "clean": {"rev-vdW-DF2": -3.78, "r²SCAN+rVV10": -3.51, "optB88-vdW": -3.67, "RPBE": -1.71}}, "rise_of_the_top_from_the_clean_face_eV": {"rev-vdW-DF2": 2.98, "r²SCAN+rVV10": 2.69, "optB88-vdW": 2.74, "RPBE": 2.61, "range": "0.37 eV, 13% of their mean size (0.29 eV without RPBE)", "signs": "agree"}, "rates": {"about": "By transition-state theory, at kT/h over the highest in free energy of the top and the two sides, with no tunnelling, diffusion or count of equivalent paths. Where two fragments meet, a constant is per site, and is to be multiplied by both coverages. The adsorbate's atoms vibrate harmonically on a rigid slab, with imaginary modes and those under 50 cm⁻¹ raised to that, which understates the entropy of what is loosely bound. They leave out the layer's own vibrations and the entropy of its arrangements. The products apart have no energy here, so no rise to them is counted.", "°C": [200, 300, 400], "forward": {"rev-vdW-DF2_zero_point_change_to_the_top_eV": 0.0, "rev-vdW-DF2_prefactor_over_the_top_at_300_°C_per_s": "2.5e+12", "log10_rate_constant_per_s": {"rev-vdW-DF2": [9.1, 9.7, 10.1], "r²SCAN+rVV10": [9.7, 10.2, 10.5], "optB88-vdW": [9.2, 9.8, 10.2], "RPBE": [9.3, 9.9, 10.2], "range": [0.6, 0.5, 0.4], "range_without_RPBE": [0.6, 0.5, 0.4]}}, "from_the_gas": {"about": "Of an ideal gas that is trapped at every collision, and then either leaves or takes this step, on 15 sites a nm². It assumes a free way to where the path begins, which may be a ready hole in the layer, so the real chance may be orders of magnitude lower.", "collisions_per_site_and_s_at_10_Pa": [3300.0, 3000.0, 2800.0], "log10_chance_per_collision_if_the_way_in_is_free": {"rev-vdW-DF2": [0.0, -0.1, -0.5], "r²SCAN+rVV10": [0.0, -0.1, -0.4], "optB88-vdW": [0.0, 0.0, -0.1], "RPBE": [-16.3, -14.4, -13.1], "range": [16.3, 14.4, 13.0], "range_without_RPBE": [0.0, 0.1, 0.4]}}}, "in_rev-vdW-DF2": {"apart": {"MoI4*": "I to 1 Mo; Mo to a spectator's Cl (×2)"}, "along_the_path": {"before": {"eV_against_the_top_on_the_structures_mesh": -0.17, "parting_Mo1–I3_Å": 2.88, "bonded": "I to 1 Mo; Mo to a spectator's Cl (×2)"}, "top": {"eV_against_the_top_on_the_structures_mesh": 0.0, "parting_Mo1–I3_Å": 3.45, "bonded": "I to 1 Mo and 1 Si; Mo to a spectator's Cl (×2)"}, "after": {"eV_against_the_top_on_the_structures_mesh": -0.07, "parting_Mo1–I3_Å": 4.42, "bonded": "I to 1 Mo and 1 Si; Mo to a spectator's Cl (×2)"}}, "at_the_top": {"bonds_to_the_slab_Å": {"I3–Si(s)": [2.74], "I3–Mo(s)": [2.89]}, "own_bonds_Å": {"Mo1–I2": 2.6, "Mo1–I4": 2.64, "Mo1–I5": 2.62}, "bader_charge_e": 0.3, "bader_charges_e": {"Mo1": 1.26, "I2": -0.19, "I3": -0.25, "I4": -0.28, "I5": -0.24}, "work_function_eV": {"the_layer_alone": 5.65, "with_it": 5.55}, "moment_of_the_cell_μB": 1.87, "wavenumbers_cm-1": "21i 18 30 34 44 51 56 61 65 78 111 115 209 222 229", "to_the_nearest_spectators_Å": ["Mo1–Cl(l) 2.38", "Mo1–Cl(l) 2.54", "I3–Cl(l) 3.68"], "structure_Å": "Mo1 0.00 0.00 3.71; I2 -2.24 -0.72 4.82; I3 2.87 0.95 2.03; I4 1.62 -1.28 5.35; I5 0.48 2.43 4.56; Mo(s) 1.96 1.20 -0.69; Si(s) 4.36 0.39 -0.19; Cl(l) 0.30 -1.73 2.10; Cl(l) -1.42 0.92 1.82; Cl(l) 4.33 4.33 2.09"}}, "notes": ["MoI4* is bound differently on the clean face (Mo to 1 Mo and 1 Si; I to 1 Si (×2); I to 1 Mo (×2)), so the two faces' values are of unlike states.", "The two faces' tops are bound in unlike ways, so their difference includes a change of path.", "In RPBE the reactant lies above the free molecule at this structure, so barriers and rates from that state mean little there."], "doubts": ["The barrier to getting through the layer from the gas has no estimate here, and may be what limits this step.", "Some of these results are doubtful; see the notes after them."], "notes_on_the_results": {"doubts": ["On PET-MAD 28 of 64 starts of MoI4* on the clean face broke up, so it may split as it lands. Its state is only the lowest that stayed whole."]}, "run_times": ["a search for a fragment's layers with the learned potential PET-MAD (92 atoms): 3,029 s on 16 vCPUs (AMD EPYC).", "anneals by molecular dynamics, and relaxations with a learned potential, and not DFT (82 atoms): 42 s on one shared H100.", "relaxations with a learned potential, and not DFT (82 atoms): 2 s on one shared H100.", "rev-vdW-DF2 relaxation of a slab in our DFT code, 5 runs (82 atoms): 70 to 171 s each on 16 vCPUs (AMD EPYC, Intel Xeon).", "rev-vdW-DF2 single point on a slab in our DFT code, with a search for lower electronic states, 4 runs (82 to 87 atoms): 22 to 393 s each on 16 vCPUs (AMD EPYC).", "a search for a fragment's poses with the learned potential PET-MAD (77 atoms): 447 s on 16 vCPUs (AMD EPYC).", "a search for a step's saddles with the learned potential PET-MAD, 2 runs (77 to 87 atoms): 1,237 to 1,659 s each on 16 vCPUs (AMD EPYC).", "a search for a fragment's poses among spectators with the learned potential PET-MAD (87 atoms): 1,898 s on 16 vCPUs (Intel Xeon).", "rev-vdW-DF2 search for a saddle and its ends in our DFT code, with the learned potential PET-MAD choosing the steps (87 atoms): 1,295 s on 16 vCPUs (AMD EPYC).", "r²SCAN+rVV10 single point on a slab in our DFT code, with a search for lower electronic states, 2 runs (82 to 87 atoms): 185 to 1,303 s each on 16 vCPUs (AMD EPYC, Intel Xeon).", "optB88-vdW single point on a slab in our DFT code, with a search for lower electronic states, 2 runs (82 to 87 atoms): 49 to 378 s each on 16 vCPUs (AMD EPYC, Intel Xeon).", "RPBE single point on a slab in our DFT code, with a search for lower electronic states, 2 runs (82 to 87 atoms): 44 to 749 s each on 16 vCPUs (AMD EPYC, Intel Xeon).", "rev-vdW-DF2 force constants of an adsorbate by finite differences in our DFT code (87 atoms): 1,425 s on 16 vCPUs (Intel Xeon)."]}